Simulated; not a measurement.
{"material": "KTa₀.₇₅Nb₀.₂₅O₃/LaAl₀.₂₅In₀.₇₅O₃ on LaAl₀.₂₅In₀.₇₅O₃(001)", "family": "junctions of perovskite oxides", "design": {"substrate": "LaAl0.25In0.75O3", "face": "001", "first": "KTa0.75Nb0.25O3", "second": "LaAl0.25In0.75O3"}, "junction": "KTa₀.₇₅Nb₀.₂₅O₃/LaAl₀.₂₅In₀.₇₅O₃ on LaAl₀.₂₅In₀.₇₅O₃(001)", "structure": "perovskite", "substrate": "LaAl₀.₂₅In₀.₇₅O₃", "face": "(001)", "method": {"program": "dft", "version": "0.2.0 for most permittivities and relaxations of superlattices", "settings": "PAW at 520 eV. Each layer is relaxed in r²SCAN as a strained bulk crystal. Its band edges are those of a dielectric-dependent hybrid, which is PBE0 with its share of exact exchange set once to the inverse of the layer's electronic permittivity in r²SCAN. r²SCAN adds the shifts from a finer k-mesh and from spin–orbit coupling. The potentials at the atoms of an r²SCAN superlattice line up the two layers, whose middles are held while the interfaces relax, and the barriers are the mean of its two interfaces'."}, "check_against_measurements": {"summary": "The barrier for holes was compared with five measured junctions (Schafranek et al., 2011; Treske et al., 2015; Baniecki et al., 2017; Kim et al., 2019; Hoffmann et al., 2026), which are too few for a verdict. Two of the five are photoemission values that their authors think 0.3 and 0.4 eV too small, and two more junctions were left out since laboratories disagree. Its mean error was 0.58 eV in a value, more than the measured values' mean size of 0.34 eV, and 0.43 eV in a change between two junctions, which beats predicting no change (0.73 eV) only through one of the five. Two barriers calculated as 1.1 eV were measured as 0.16 and 0.30 eV, and one calculated as −0.54 eV as 0.15 eV. HSE06, which hadn't been chosen beforehand, did better on the same five, with 0.37 eV in a value and 0.16 eV in a change. The barrier for electrons did worse than predicting no change, with a mean error of 1.2 eV on six junctions, whose values were derived from valence offsets and gaps, or from tunnelling fits that their authors call underestimates (Kim et al., 2017 and 2019; Cho et al., 2021). Alloys and the gaps are unchecked.", "properties": {"barrier for holes": {"bar": "missed, with too few cases, an error in a change of 0.43 eV, against a bar of 0.35 and 0.73 for predicting no change, and an error in a value of 0.58 eV, against a bar of 0.17", "least_change_taken_as_resolved": "0.75 eV"}}, "failed": {"barrier for electrons": "an error in a change of 0.83 eV, against a bar of 0.13 and 0.27 for predicting no change"}}, "warnings": "An alloy is one small ordered cell, the interfaces are undoped, and the atoms don't vibrate. Whether a layer could be grown, or would relax its strain, separate or take another structure, is untested. Each bulk layer keeps a centre of inversion, so a ferroelectric is calculated unpolarised. The superlattice's free planes can polarise. In five junctions with a titanate, barring their moves in the plane changed the r²SCAN line-up by up to 0.05 eV. Relaxed in the DFT code's r²SCAN, eleven alloys' lattice constants lay from 0.1% below to 0.8% above the interpolated ones, so an alloy's strains can be out by that much. Two B cations in equal amounts are in rock-salt order, whose gap may be far from a random alloy's. The layers share an AO plane at one interface and a BO₂ plane at the other, and the barriers are the mean of the two. Those planes leave no charge even where the cations' valences differ, so any electron gas is left out.", "definitions": "The barrier for electrons is the second layer's conduction edge less the first's, and that for holes is the first's valence edge less the second's. Of the four methods, the last is the result, and the only one that the check against measurements speaks of. The substrate only sets the lattice in the plane. Strain is positive under tension, against a lattice that in an alloy is interpolated linearly between calculated ones.", "barriers_from_the_first_layer_into_the_second_eV": {"r²SCAN": {"electrons": 1.875, "holes": -0.154}, "HSE06": {"electrons": 1.826, "holes": -0.172}, "dielectric-dependent hybrid": {"electrons": 1.881, "holes": 0.018}, "that hybrid with spin–orbit coupling": {"electrons": 1.932, "holes": 0.011}}, "calculated_alignment": "between straddling and staggered, as one barrier is under 0.1 eV", "layers": [{"material": "KTa₀.₇₅Nb₀.₂₅O₃", "is_an_ordered_model_of_an_alloy": true, "strains_along_the_cell_vectors_in_the_plane_percent": [1.33, 1.33], "principal_strains_in_the_plane_percent": [1.33, 1.33], "strain_along_the_growth_percent": -0.46, "mean_bonds_A": {"Ta–O": 2.01, "Nb–O": 2.013}, "mean_B_O_B_angles_degrees": {"in the plane": 180.0, "across the plane": 180.0}, "electronic_permittivity_r2scan": 5.16, "share_of_exact_exchange": 0.194, "orbitals_of_the_edges_r2scan": {"valence": {"O 2p": 1.0}, "conduction": {"Ta 5d": 0.434, "Nb 4d": 0.56}}, "gap_eV": {"r²SCAN": 2.206, "HSE06": 3.121, "dielectric-dependent hybrid": 3.386, "that hybrid with spin–orbit coupling": 3.341}, "structure_before_relaxing_A": {"symbols": ["O", "O", "O", "O", "O", "O", "O", "O", "O", "O", "O", "O", "Ta", "Ta", "Ta", "Nb", "K", "K", "K", "K"], "cell": [[5.72, 0.0, 0.0], [0.0, 5.72, 0.0], [0.0, 0.0, 7.920031]], "positions": [[1.287, 1.573, -0.198007], [4.147, 1.287, 0.198007], [1.573, 4.433, -0.198007], [4.433, 4.147, 0.198007], [0.285992, 0.0, 1.980008], [2.574008, 2.86, 1.980008], [1.287, 1.573, 4.158022], [4.147, 1.287, 3.762009], [1.573, 4.433, 4.158022], [4.433, 4.147, 3.762009], [-0.285992, 0.0, 5.940023], [3.145992, 2.86, 5.940023], [0.0, 0.0, 0.0], [2.86, 2.86, 0.0], [0.0, 0.0, 3.960015], [2.86, 2.86, 3.960015], [2.86, 0.0, 1.980008], [0.0, 2.86, 1.980008], [2.86, 0.0, 5.940023], [0.0, 2.86, 5.940023]]}, "structure_after_relaxing_A": {"symbols": ["O", "O", "O", "O", "O", "O", "O", "O", "O", "O", "O", "O", "Ta", "Ta", "Ta", "Nb", "K", "K", "K", "K"], "cell": [[5.72, 0.0, 0.0], [0.0, 5.72, 0.0], [-1.1e-05, -2e-06, 7.946058]], "positions": [[1.430313, 1.430324, 7.946039], [4.289678, 1.430328, 1.8e-05], [1.430311, 4.289669, 7.94604], [4.289675, 4.289674, 1.9e-05], [1.6e-05, 1e-06, 1.985457], [2.859974, 2.859996, 1.986373], [1.427707, 1.427702, 3.973047], [4.292287, 1.427707, 3.973009], [1.427701, 4.292291, 3.973049], [4.292281, 4.292295, 3.973011], [5.719973, -3e-06, 5.960601], [2.860014, 2.860001, 5.959685], [-0.0, 0.0, -0.0], [2.86, 2.86, -0.0], [-6e-06, -1e-06, 3.973029], [2.859994, 2.859999, 3.973029], [2.860003, -1.4e-05, 1.990067], [-1.1e-05, 2.859993, 1.990079], [2.859985, 1.1e-05, 5.955991], [-0.0, 2.860005, 5.95598]]}}, {"material": "LaAl₀.₂₅In₀.₇₅O₃", "is_an_ordered_model_of_an_alloy": true, "strains_along_the_cell_vectors_in_the_plane_percent": [0.0, 0.0], "principal_strains_in_the_plane_percent": [0.0, 0.0], "strain_along_the_growth_percent": 0.65, "mean_bonds_A": {"In–O": 2.155, "Al–O": 1.964}, "mean_B_O_B_angles_degrees": {"in the plane": 148.6, "across the plane": 147.7}, "electronic_permittivity_r2scan": 4.42, "share_of_exact_exchange": 0.226, "orbitals_of_the_edges_r2scan": {"valence": {"O 2p": 0.919, "In 4d": 0.062, "La 5d": 0.008, "La 4f": 0.008}, "conduction": {"O 2s": 0.253, "O 2p": 0.153, "In 5s": 0.317, "Al 3s": 0.026, "La 5s": 0.022, "La 6s": 0.205, "La 5d": 0.007, "La 4f": 0.016}}, "gap_eV": {"r²SCAN": 3.927, "HSE06": 4.775, "dielectric-dependent hybrid": 5.285, "that hybrid with spin–orbit coupling": 5.284}, "structure_before_relaxing_A": {"symbols": ["O", "O", "O", "O", "O", "O", "O", "O", "O", "O", "O", "O", "In", "In", "In", "Al", "La", "La", "La", "La"], "cell": [[5.72, 0.0, 0.0], [0.0, 5.72, 0.0], [0.0, 0.0, 8.089]], "positions": [[1.287, 1.573, -0.202233], [4.147, 1.287, 0.202233], [1.573, 4.433, -0.202233], [4.433, 4.147, 0.202233], [0.285989, 0.0, 2.02225], [2.574011, 2.86, 2.02225], [1.287, 1.573, 4.246733], [4.147, 1.287, 3.842267], [1.573, 4.433, 4.246733], [4.433, 4.147, 3.842267], [-0.285989, 0.0, 6.06675], [3.145989, 2.86, 6.06675], [0.0, 0.0, 0.0], [2.86, 2.86, 0.0], [0.0, 0.0, 4.0445], [2.86, 2.86, 4.0445], [2.86, 0.0, 2.02225], [0.0, 2.86, 2.02225], [2.86, 0.0, 6.06675], [0.0, 2.86, 6.06675]]}, "structure_after_relaxing_A": {"symbols": ["O", "O", "O", "O", "O", "O", "O", "O", "O", "O", "O", "O", "In", "In", "In", "Al", "La", "La", "La", "La"], "cell": [[5.72, 0.0, 0.0], [0.0, 5.72, 0.0], [0.030666, 0.016403, 8.141482]], "positions": [[1.149659, 1.761294, 7.660545], [3.969048, 1.118419, 0.443718], [1.781618, 4.617984, 7.697764], [4.601007, 3.975109, 0.480937], [0.579841, 0.19339, 2.054926], [2.321046, 3.031358, 2.189291], [1.333818, 1.729078, 4.46323], [4.00277, 1.306017, 3.6671], [1.747897, 4.430386, 4.474382], [4.416848, 4.007326, 3.678252], [5.170826, -0.176987, 6.086556], [3.42962, 2.705045, 5.95219], [0.0, -0.0, 0.0], [2.86, 2.86, 0.0], [0.015333, 0.008202, 4.070741], [2.875333, 2.868202, 4.070741], [2.930351, -0.251239, 2.104733], [-0.045152, 2.643764, 2.107269], [2.820316, 0.267643, 6.036749], [0.075819, 3.092639, 6.034213]]}}], "superlattice": {"thicknesses_A": {"KTa₀.₇₅Nb₀.₂₅O₃": 21.9, "LaAl₀.₂₅In₀.₇₅O₃": 26.5}, "atoms_held": [1, 3, 6, 8, 11, 14, 17, 20, 23, 26, 29, 31, 34, 36, 39, 42, 45, 48, 51, 53, 56, 59, 63, 66, 70, 73, 76, 79, 82, 85, 89, 92, 95, 98, 102, 105, 108, 111, 115, 118], "structure_before_relaxing_A": {"symbols": ["O", "O", "O", "O", "O", "O", "O", "O", "O", "O", "O", "O", "O", "O", "O", "O", "O", "O", "O", "O", "O", "O", "O", "O", "O", "O", "O", "O", "O", "O", "O", "O", "O", "Ta", "Ta", "Ta", "Ta", "Ta", "Ta", "Ta", "Ta", "Nb", "Nb", "Nb", "K", "K", "K", "K", "K", "K", "K", "K", "K", "K", "K", "O", "O", "O", "O", "O", "O", "O", "O", "O", "O", "O", "O", "O", "O", "O", "O", "O", "O", "O", "O", "O", "O", "O", "O", "O", "O", "O", "O", "O", "O", "O", "O", "O", "O", "O", "O", "O", "O", "O", "In", "In", "In", "In", "In", "In", "In", "In", "In", "In", "Al", "Al", "Al", "La", "La", "La", "La", "La", "La", "La", "La", "La", "La", "La", "La", "La"], "cell": [[5.72, 0.0, 0.0], [0.0, 5.72, 0.0], [0.099634, 0.053304, 48.311476]], "positions": [[1.529959, 1.48363, 48.311457], [1.430313, 1.430324, 7.946039], [1.430302, 1.430322, 15.892097], [4.289667, 1.430326, 7.946076], [4.289656, 1.430324, 15.892134], [1.529957, 4.342975, 48.311458], [1.430311, 4.289669, 7.94604], [1.4303, 4.289667, 15.892098], [4.289664, 4.289672, 7.946077], [4.289653, 4.28967, 15.892135], [5.720016, 5.720001, 1.985457], [5.720005, 5.719999, 9.931515], [5.719994, 5.719997, 17.877573], [2.859974, 2.859996, 1.986373], [2.859963, 2.859994, 9.932431], [2.859952, 2.859992, 17.878489], [1.427707, 1.427702, 3.973047], [1.427696, 1.4277, 11.919105], [1.427685, 1.427698, 19.865163], [4.292287, 1.427707, 3.973009], [4.292276, 1.427705, 11.919067], [4.292265, 1.427703, 19.865125], [1.427701, 4.292291, 3.973049], [1.42769, 4.292289, 11.919107], [1.427679, 4.292287, 19.865165], [4.292281, 4.292295, 3.973011], [4.29227, 4.292293, 11.919069], [4.292259, 4.292291, 19.865127], [5.719973, 5.719997, 5.960601], [5.719962, 5.719995, 13.906659], [2.860014, 2.860001, 5.959685], [2.860003, 2.859999, 13.905743], [2.859992, 2.859997, 21.851801], [0.0, 0.0, -0.0], [5.719989, 5.719998, 7.946058], [5.719978, 5.719996, 15.892116], [2.859989, 2.859998, 7.946058], [2.859978, 2.859996, 15.892116], [5.719994, 5.719999, 3.973029], [5.719983, 5.719997, 11.919087], [5.719972, 5.719995, 19.865145], [2.859994, 2.859999, 3.973029], [2.859983, 2.859997, 11.919087], [2.859972, 2.859995, 19.865145], [2.860003, 5.719986, 1.990067], [2.859992, 5.719984, 9.936125], [2.859981, 5.719982, 17.882183], [5.719989, 2.859993, 1.990079], [5.719978, 2.859991, 9.936137], [5.719967, 2.859989, 17.882195], [2.859985, 5.720011, 5.955991], [2.859974, 5.720009, 13.902049], [5.72, 2.860005, 5.95598], [5.719989, 2.860003, 13.902038], [5.719978, 2.860001, 21.848096], [1.126629, 1.748986, 23.406093], [1.157295, 1.765389, 31.547575], [1.187961, 1.781792, 39.689057], [3.976684, 1.122514, 24.330748], [4.00735, 1.138917, 32.47223], [4.038016, 1.15532, 40.613712], [3.969048, 1.118419, 0.443718], [1.758588, 4.605676, 23.443312], [1.789254, 4.622079, 31.584794], [1.81992, 4.638482, 39.726276], [4.608643, 3.979204, 24.367967], [4.639309, 3.995607, 32.509449], [4.669975, 4.01201, 40.650931], [4.601007, 3.975109, 0.480937], [0.587477, 0.197485, 25.941956], [0.618143, 0.213888, 34.083438], [0.648809, 0.230291, 42.22492], [2.328682, 3.035453, 26.076321], [2.359348, 3.051856, 34.217803], [2.390014, 3.068259, 42.359285], [1.341454, 1.733173, 28.35026], [1.37212, 1.749576, 36.491742], [1.402786, 1.765979, 44.633224], [4.010406, 1.310112, 27.55413], [4.041072, 1.326515, 35.695612], [4.071738, 1.342918, 43.837094], [1.755533, 4.434481, 28.361412], [1.786199, 4.450884, 36.502894], [1.816865, 4.467287, 44.644376], [4.424484, 4.011421, 27.565282], [4.45515, 4.027824, 35.706764], [4.485816, 4.044227, 43.848246], [5.147796, 5.530705, 21.832104], [5.178462, 5.547108, 29.973586], [5.209128, 5.563511, 38.115068], [5.239794, 5.579914, 46.25655], [3.437256, 2.70914, 29.83922], [3.467922, 2.725543, 37.980702], [3.498588, 2.741946, 46.122184], [5.727636, 5.724095, 23.88703], [5.758302, 5.740498, 32.028512], [5.788968, 5.756901, 40.169994], [2.867636, 2.864095, 23.88703], [2.898302, 2.880498, 32.028512], [2.928968, 2.896901, 40.169994], [2.86, 2.86, 0.0], [5.742969, 5.732297, 27.957771], [5.773635, 5.7487, 36.099253], [5.804301, 5.765103, 44.240735], [2.882969, 2.872297, 27.957771], [2.913635, 2.8887, 36.099253], [2.944301, 2.905103, 44.240735], [2.937987, 5.472856, 25.991763], [2.968653, 5.489259, 34.133245], [2.999319, 5.505662, 42.274727], [5.682484, 2.647859, 25.994299], [5.71315, 2.664262, 34.135781], [5.743816, 2.680665, 42.277263], [2.797286, 0.255335, 21.782297], [2.827952, 0.271738, 29.923779], [2.858618, 0.288141, 38.065261], [2.889284, 0.304544, 46.206743], [0.083455, 3.096734, 29.921243], [0.114121, 3.113137, 38.062725], [0.144787, 3.12954, 46.204207]]}, "structure_after_relaxing_A": {"symbols": ["O", "O", "O", "O", "O", "O", "O", "O", "O", "O", "O", "O", "O", "O", "O", "O", "O", "O", "O", "O", "O", "O", "O", "O", "O", "O", "O", "O", "O", "O", "O", "O", "O", "Ta", "Ta", "Ta", "Ta", "Ta", "Ta", "Ta", "Ta", "Nb", "Nb", "Nb", "K", "K", "K", "K", "K", "K", "K", "K", "K", "K", "K", "O", "O", "O", "O", "O", "O", "O", "O", "O", "O", "O", "O", "O", "O", "O", "O", "O", "O", "O", "O", "O", "O", "O", "O", "O", "O", "O", "O", "O", "O", "O", "O", "O", "O", "O", "O", "O", "O", "O", "In", "In", "In", "In", "In", "In", "In", "In", "In", "In", "Al", "Al", "Al", "La", "La", "La", "La", "La", "La", "La", "La", "La", "La", "La", "La", "La"], "cell": [[5.72, 0.0, 0.0], [0.0, 5.72, 0.0], [0.099634, 0.053304, 48.311476]], "positions": [[1.301714, 1.559866, 47.829682], [1.430313, 1.430324, 7.946039], [1.412841, 1.41596, 15.862736], [4.289667, 1.430326, 7.946076], [4.298205, 1.416702, 15.905791], [1.602965, 4.569663, 47.829882], [1.430311, 4.289669, 7.94604], [1.432002, 4.276394, 15.864871], [4.289664, 4.289672, 7.946077], [4.270375, 4.27502, 15.909644], [5.833842, 5.74263, 1.929588], [5.720005, 5.719999, 9.931515], [5.783577, 5.699458, 17.864249], [2.729021, 2.866328, 2.062326], [2.859963, 2.859994, 9.932431], [2.766447, 2.832239, 17.860955], [1.395374, 1.405111, 4.015092], [1.427696, 1.4277, 11.919105], [1.423909, 1.389989, 20.01654], [4.27492, 1.430233, 3.939306], [4.292276, 1.427705, 11.919067], [4.269239, 1.412274, 19.73098], [1.388786, 4.311543, 4.009564], [1.42769, 4.292289, 11.919107], [1.476385, 4.353778, 20.000364], [4.277154, 4.292963, 3.937728], [4.29227, 4.292293, 11.919069], [4.269919, 4.305923, 19.721628], [5.687206, 5.720889, 5.962977], [5.719962, 5.719995, 13.906659], [2.859217, 2.862563, 5.973264], [2.860003, 2.859999, 13.905743], [3.109289, 2.770921, 21.722251], [-0.072065, 0.005218, 0.006678], [5.719989, 5.719998, 7.946058], [5.72034, 5.832916, 15.880224], [2.859989, 2.859998, 7.946058], [2.848311, 2.973476, 15.885315], [5.840946, 5.715227, 4.006537], [5.719983, 5.719997, 11.919087], [5.676778, 5.867748, 19.84601], [2.983047, 2.854065, 3.939687], [2.859983, 2.859997, 11.919087], [2.878416, 3.043328, 19.852186], [2.883892, 5.701062, 2.011152], [2.859992, 5.719984, 9.936125], [2.838417, 5.802574, 17.832733], [5.748022, 2.840926, 2.015255], [5.719978, 2.859991, 9.936137], [5.718678, 2.928761, 17.84592], [2.890969, 5.718489, 5.967743], [2.859974, 5.720009, 13.902049], [5.749341, 2.858404, 5.969755], [5.719989, 2.860003, 13.902038], [5.743131, 2.986675, 21.893541], [1.314909, 1.593172, 23.54482], [1.157295, 1.765389, 31.547575], [1.187917, 1.785051, 39.690273], [4.040334, 1.095594, 24.214814], [4.00735, 1.138917, 32.47223], [4.044329, 1.162628, 40.624194], [4.147694, 1.188889, -0.033663], [1.903311, 4.651636, 23.61077], [1.789254, 4.622079, 31.584794], [1.824483, 4.642308, 39.732446], [4.611311, 4.003506, 24.451396], [4.639309, 3.995607, 32.509449], [4.666164, 4.01873, 40.665327], [4.563791, 4.127017, -0.00488], [0.590975, 0.17621, 25.980726], [0.618143, 0.213888, 34.083438], [0.650818, 0.234688, 42.210929], [2.360567, 3.024799, 26.131374], [2.359348, 3.051856, 34.217803], [2.395429, 3.063046, 42.356713], [1.357419, 1.730909, 28.367604], [1.37212, 1.749576, 36.491742], [1.381978, 1.765624, 44.613531], [4.03216, 1.310153, 27.562099], [4.041072, 1.326515, 35.695612], [4.055354, 1.318391, 43.868308], [1.77682, 4.432851, 28.382276], [1.786199, 4.450884, 36.502894], [1.810713, 4.471467, 44.616141], [4.451077, 3.997835, 27.594433], [4.45515, 4.027824, 35.706764], [4.49532, 4.030609, 43.883197], [5.343332, 5.669027, 21.747944], [5.181833, 5.546175, 29.98518], [5.209128, 5.563511, 38.115068], [5.350389, 5.660652, 46.257098], [3.449508, 2.703809, 29.854816], [3.467922, 2.725543, 37.980702], [3.404812, 2.778131, 46.084419], [5.792126, 5.666472, 23.901864], [5.758302, 5.740498, 32.028512], [5.788464, 5.757916, 40.163846], [2.886621, 2.858024, 23.998658], [2.898302, 2.880498, 32.028512], [2.931078, 2.897251, 40.165626], [2.843124, 2.894472, -0.055931], [5.756393, 5.72356, 27.978187], [5.773635, 5.7487, 36.099253], [5.818106, 5.752008, 44.221555], [2.911213, 2.875263, 27.984469], [2.913635, 2.8887, 36.099253], [2.907803, 2.901811, 44.235668], [2.960936, 5.485027, 25.991971], [2.968653, 5.489259, 34.133245], [2.999815, 5.501581, 42.2707], [5.728603, 2.63378, 26.018497], [5.71315, 2.664262, 34.135781], [5.741422, 2.675683, 42.282354], [2.831784, 0.284487, 22.008045], [2.835093, 0.270442, 29.929162], [2.858618, 0.288141, 38.065261], [2.909464, 0.274247, 46.184675], [0.093074, 3.096093, 29.921651], [0.114121, 3.113137, 38.062725], [0.077249, 3.075634, 46.212039]]}}, "run_times": ["r²SCAN relaxation of a strained layer in the DFT code, 4 runs (20 atoms): 38 to 69 s each on 16 vCPUs (AMD EPYC, Intel Xeon).", "r²SCAN bands and permittivity of a strained layer in the DFT code, 2 runs (20 atoms): 60 to 143 s each on 16 vCPUs (Intel Xeon).", "r²SCAN, HSE06, dielectric-dependent hybrid and spin–orbit levels of a strained layer in the DFT code, 2 runs (20 atoms): 192 to 272 s each on 16 vCPUs (AMD EPYC, Intel Xeon).", "r²SCAN relaxation of the superlattice (120 atoms): 321 s on 16 vCPUs (Intel Xeon)."]}